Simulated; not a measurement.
{"material": "amorphous Ta₀.₆Si₀.₄O₂.₃ on In₂AsP", "family": "amorphous insulators on silicon, germanium and other cubic channels", "design": {"channel": "In2AsP", "host": "Ta", "guest": "Si", "share": 0.4, "nitrogen": 0}, "what": "one cell of amorphous Ta₀.₆Si₀.₄O₂.₃", "formula": "Ta18O69Si12", "method": "Quenched from the melt with the learned potential PET-MAD, which also gave the vibrations, and relaxed with its cell in r²SCAN (our DFT code). The gap with vibrations is from one snapshot, so its difference from the gap at rest is noisy. A gap is at Γ. It passes over one filled level for every 20 anions, and up to as many empty ones that are spread over fewer than ten atoms. The optical permittivity is from r²SCAN in VASP.", "check_against_measurements": {"summary": "This method failed its check, against internal photoemission from one group on 12 channels and photoemission from seven groups on silicon. Between channels, a change in the insulator's conduction edge over the channel's valence edge was 0.68 eV off (root mean square), where 0.5 was allowed and predicting no change gives 0.70. A change of insulator was 0.69 eV off for electrons, against 0.64, and 0.87 for holes, against 0.92. Without silica, both were about twice as far off as predicting no change. Against internal photoemission, the conduction edges of insulators other than silica lay 0.5 eV too low on silicon, on average, and 0.5 eV too high on germanium. Barriers for holes were 0.7 eV too high on average, and Al₂O₃'s and HfO₂'s on silicon 0.9 to 2.3 eV too high. Nine of the alloy channels weren't compared, SiGe among them. The channel's gap, which the barrier for electrons subtracts, is unchecked, as are the density, the permittivity and the bonds.", "properties": {}}, "caveats": ["By our own rule, a cell is partly crystallised if its cations' strongest Bragg peak is over half a perfect crystal's. Glassy ones have 0.15 to 0.4 of it, and some lie between.", "The hybrid's gaps of these glasses can miss those of real films by about 2 eV either way. Silica's is 9.9 eV against a measured 8.9 (Afanas'ev and Stesmans, 2000)."], "quench_ps": 13.8, "partly_crystallised": false, "density_g_cm3": 4.964, "optical_permittivity_zz": 3.096, "gap_ev": {"r2scan": 4.157, "hse06": 5.195, "dielectric_dependent_pbe0": 6.664, "dielectric_dependent_pbe0_with_vibrations": 6.324}, "cations": {"Si": {"anions_around": 4.0, "median_bond_angstrom": 1.62}, "Ta": {"anions_around": 5.389, "median_bond_angstrom": 1.93}}, "largest_force_left_ev_angstrom": 0.037, "structure_from_learned_potential": {"lattice_angstrom": [[11.606, 0.0, 0.0], [0.0, 11.606, 0.0], [0.0, 0.0, 11.606]], "sites_fractional": [["O", 0.3701, 0.8001, 0.5062], ["O", 0.2741, 0.6852, 0.6941], ["O", 0.4358, 0.7538, 0.9877], ["Si", 0.0363, 0.396, 0.9499], ["Si", 0.6678, 0.4224, 0.3262], ["O", 0.9354, 0.739, 0.4132], ["Ta", 0.5559, 0.0367, 0.6506], ["Si", 0.8964, 0.0065, 0.1938], ["O", 0.6053, 0.5078, 0.4144], ["O", 0.4555, 0.0695, 0.7677], ["Ta", 0.3406, 0.5757, 0.2422], ["O", 0.3886, 0.5768, 0.405], ["O", 0.1568, 0.3827, 0.8821], ["Si", 0.5137, 0.2658, 0.1698], ["O", 0.9547, 0.3387, 0.2343], ["O", 0.9637, 0.5105, 0.386], ["O", 0.7666, 0.0388, 0.2397], ["O", 0.7828, 0.6109, 0.5506], ["O", 0.1136, 0.3092, 0.6746], ["O", 0.1894, 0.8092, 0.0672], ["Ta", 0.2902, 0.0002, 0.7913], ["Ta", 0.1188, 0.7394, 0.7534], ["O", 0.0379, 0.5058, 0.0358], ["O", 0.7947, 0.2039, 0.8479], ["O", 0.7067, 0.0873, 0.6751], ["O", 0.4953, 0.1199, 0.5248], ["O", 0.2661, 0.2253, 0.3956], ["O", 0.5818, 0.323, 0.2787], ["Ta", 0.6238, 0.5066, 0.0759], ["O", 0.5292, 0.3566, 0.06], ["Ta", 0.7711, 0.3667, 0.8211], ["O", 0.4309, 0.9368, 0.184], ["Si", 0.5182, 0.6145, 0.4372], ["O", 0.9726, 0.1195, 0.1787], ["Si", 0.9394, 0.7759, 0.2806], ["Ta", 0.4244, 0.8603, 0.3556], ["Ta", 0.3313, 0.1266, 0.5106], ["O", 0.0134, 0.2802, 0.0257], ["O", 0.601, 0.3326, 0.807], ["Ta", 0.9444, 0.6106, 0.5169], ["O", 0.9294, 0.4021, 0.8577], ["O", 0.2325, 0.5943, 0.1229], ["Ta", 0.6116, 0.9984, 0.2036], ["Ta", 0.2483, 0.2954, 0.7723], ["Si", 0.2685, 0.2875, 0.2703], ["Ta", 0.9658, 0.3157, 0.6171], ["O", 0.535, 0.6366, 0.5812], ["O", 0.7574, 0.8226, 0.8961], ["O", 0.545, 0.7349, 0.3756], ["O", 0.6455, 0.6651, 0.0138], ["O", 0.4962, 0.5387, 0.9409], ["O", 0.6474, 0.8842, 0.102], ["O", 0.2761, 0.0216, 0.6209], ["O", 0.9619, 0.9155, 0.2766], ["O", 0.9711, 0.4797, 0.6124], ["O", 0.9617, 0.7823, 0.7863], ["Ta", 0.34, 0.8583, 0.0681], ["Si", 0.5313, 0.6757, 0.9248], ["O", 0.7254, 0.5418, 0.7709], ["O", 0.0578, 0.6866, 0.6062], ["Ta", 0.467, 0.3793, 0.8776], ["O", 0.8041, 0.3483, 0.6658], ["O", 0.1588, 0.2449, 0.1975], ["O", 0.5496, 0.8831, 0.6207], ["O", 0.3427, 0.7528, 0.2506], ["O", 0.7259, 0.4365, 0.9783], ["O", 0.567, 0.9521, 0.351], ["O", 0.3683, 0.2609, 0.9047], ["O", 0.3202, 0.2422, 0.6289], ["O", 0.7825, 0.3692, 0.3811], ["O", 0.382, 0.2437, 0.2009], ["O", 0.341, 0.9946, 0.3985], ["O", 0.5699, 0.1431, 0.1378], ["O", 0.8162, 0.7543, 0.2157], ["O", 0.708, 0.4959, 0.212], ["O", 0.1319, 0.6644, 0.8929], ["O", 0.4799, 0.5494, 0.1734], ["Si", 0.8259, 0.1104, 0.7476], ["Ta", 0.6843, 0.6535, 0.6718], ["O", 0.9773, 0.2941, 0.4572], ["O", 0.3248, 0.9729, 0.9597], ["O", 0.5464, 0.6993, 0.7877], ["O", 0.9263, 0.161, 0.6672], ["Ta", 0.0894, 0.6609, 0.0612], ["O", 0.2761, 0.4262, 0.2767], ["Ta", 0.4129, 0.7562, 0.655], ["Si", 0.8416, 0.8485, 0.7894], ["O", 0.3864, 0.8619, 0.7677], ["Si", 0.026, 0.2455, 0.1589], ["O", 0.9305, 0.7151, 0.0183], ["O", 0.2107, 0.1398, 0.815], ["O", 0.8746, 0.9405, 0.0713], ["O", 0.3666, 0.4257, 0.7637], ["Si", 0.921, 0.3799, 0.3608], ["O", 0.764, 0.7936, 0.6846], ["O", 0.0388, 0.7032, 0.2143], ["O", 0.8655, 0.9846, 0.7883], ["Ta", 0.7973, 0.7982, 0.0547], ["O", 0.1658, 0.8917, 0.78]]}, "structure_after_r2scan": {"lattice_angstrom": [[11.523, -0.064, -0.036], [-0.064, 11.661, -0.094], [-0.036, -0.094, 11.698]], "sites_fractional": [["O", 0.3722, 0.8011, 0.5073], ["O", 0.275, 0.6888, 0.6944], ["O", 0.4351, 0.7543, 0.9842], ["Si", 0.036, 0.3934, 0.9524], ["Si", 0.6653, 0.424, 0.3247], ["O", 0.9377, 0.7367, 0.4116], ["Ta", 0.557, 0.0399, 0.6498], ["Si", 0.8963, 0.0047, 0.1968], ["O", 0.6049, 0.512, 0.4111], ["O", 0.4615, 0.0712, 0.7702], ["Ta", 0.3402, 0.576, 0.2428], ["O", 0.388, 0.5787, 0.4056], ["O", 0.1561, 0.3757, 0.8853], ["Si", 0.5124, 0.2656, 0.1673], ["O", 0.9465, 0.3349, 0.2347], ["O", 0.9647, 0.5085, 0.3845], ["O", 0.7666, 0.0387, 0.2417], ["O", 0.782, 0.6127, 0.5491], ["O", 0.1126, 0.3147, 0.6739], ["O", 0.1902, 0.8087, 0.0652], ["Ta", 0.2955, 0.0006, 0.7888], ["Ta", 0.1187, 0.7388, 0.7563], ["O", 0.0381, 0.5057, 0.0354], ["O", 0.7974, 0.2056, 0.8475], ["O", 0.7093, 0.0881, 0.6743], ["O", 0.496, 0.1231, 0.5246], ["O", 0.2748, 0.2255, 0.3925], ["O", 0.5765, 0.3243, 0.2788], ["Ta", 0.6234, 0.5069, 0.0753], ["O", 0.5306, 0.3561, 0.0599], ["Ta", 0.771, 0.3664, 0.82], ["O", 0.4298, 0.9351, 0.1833], ["Si", 0.5187, 0.6178, 0.4368], ["O", 0.9729, 0.1172, 0.1781], ["Si", 0.9395, 0.7766, 0.2811], ["Ta", 0.4238, 0.8588, 0.3568], ["Ta", 0.3329, 0.1247, 0.5083], ["O", 0.0101, 0.2804, 0.0285], ["O", 0.6007, 0.3296, 0.8054], ["Ta", 0.9436, 0.6105, 0.5147], ["O", 0.9295, 0.4026, 0.8596], ["O", 0.2301, 0.5946, 0.1258], ["Ta", 0.6101, 0.9987, 0.2037], ["Ta", 0.2466, 0.2929, 0.771], ["Si", 0.27, 0.2873, 0.2693], ["Ta", 0.9638, 0.3163, 0.6148], ["O", 0.5366, 0.6398, 0.5797], ["O", 0.7577, 0.8275, 0.899], ["O", 0.5464, 0.7372, 0.3762], ["O", 0.6453, 0.6652, 0.0129], ["O", 0.494, 0.5376, 0.9411], ["O", 0.6469, 0.8837, 0.1034], ["O", 0.285, 0.0183, 0.6211], ["O", 0.9605, 0.9163, 0.2813], ["O", 0.9664, 0.479, 0.6075], ["O", 0.9635, 0.7864, 0.7933], ["Ta", 0.3409, 0.8615, 0.0629], ["Si", 0.5299, 0.6737, 0.924], ["O", 0.7296, 0.5415, 0.7692], ["O", 0.0543, 0.6868, 0.6097], ["Ta", 0.4678, 0.3766, 0.8781], ["O", 0.802, 0.3458, 0.6655], ["O", 0.1544, 0.2478, 0.202], ["O", 0.5503, 0.8864, 0.6221], ["O", 0.3419, 0.7511, 0.2547], ["O", 0.7241, 0.4393, 0.9751], ["O", 0.5658, 0.954, 0.3499], ["O", 0.3682, 0.2592, 0.9043], ["O", 0.3154, 0.2387, 0.6277], ["O", 0.7786, 0.371, 0.3824], ["O", 0.3786, 0.2431, 0.1929], ["O", 0.3379, 0.9919, 0.3991], ["O", 0.5704, 0.1432, 0.139], ["O", 0.8155, 0.7535, 0.215], ["O", 0.7078, 0.4927, 0.2104], ["O", 0.1319, 0.6628, 0.8929], ["O", 0.4796, 0.5517, 0.1721], ["Si", 0.8288, 0.1118, 0.7478], ["Ta", 0.6865, 0.6526, 0.6735], ["O", 0.9741, 0.293, 0.4555], ["O", 0.3266, 0.9752, 0.9581], ["O", 0.5471, 0.6962, 0.7882], ["O", 0.9287, 0.1622, 0.6671], ["Ta", 0.0883, 0.6614, 0.0605], ["O", 0.2799, 0.4253, 0.2764], ["Ta", 0.4153, 0.7582, 0.6549], ["Si", 0.8429, 0.8518, 0.7939], ["O", 0.3918, 0.8633, 0.7698], ["Si", 0.022, 0.2449, 0.16], ["O", 0.9281, 0.7116, 0.018], ["O", 0.2101, 0.1375, 0.8096], ["O", 0.8761, 0.9355, 0.0759], ["O", 0.3668, 0.4214, 0.7644], ["Si", 0.918, 0.3786, 0.3611], ["O", 0.7654, 0.7932, 0.6893], ["O", 0.0394, 0.707, 0.2126], ["O", 0.8669, 0.9875, 0.7901], ["Ta", 0.7947, 0.795, 0.0555], ["O", 0.1704, 0.8902, 0.7803]]}, "run_times": ["r²SCAN and HSE06 on the channel's crystal in our DFT code (8 atoms): 118 s on 16 vCPUs (AMD EPYC).", "melt, quench and vibrations of the glass with PET-MAD, 6 runs (99 atoms): 1,942 to 2,043 s each on 4 vCPUs (AMD EPYC).", "r²SCAN relaxation of the glass in our DFT code, 6 runs (99 atoms): 217 to 488 s each on 16 vCPUs (AMD EPYC, Intel Xeon).", "levels of the glass in our DFT code, once with HSE06 and twice with dielectric-dependent PBE0, 6 runs (99 atoms): 219 to 528 s each on 16 vCPUs (AMD EPYC, Intel Xeon).", "melt and quench of the insulator on the channel with PET-MAD, 10 runs (255 atoms): 766 to 1,363 s each on 16 vCPUs (AMD EPYC, Intel Xeon).", "r²SCAN relaxation of the stack in our DFT code, 10 runs (255 atoms): 308 to 618 s each on 16 vCPUs (AMD EPYC, Intel Xeon)."]}